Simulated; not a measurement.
{"formula": "Mg8Ga3Sn3", "space_group": "P-1", "property": "relaxed structure and formation energy", "method": {"name": "r²SCAN", "program": "dft", "known_error": "On alloys and other crystals with few anions or none in our tests, it missed measured formation enthalpies by 0.05 eV per atom and volumes by 1.5% on average. Its competing phases and elements may have used any of our builds. Put on one zero, their energies agreed within 0.13 meV per atom in nine of ten, but about one magnetic run in fifty ended in another state."}, "notes": ["A learned potential took the relaxation's first steps, and DFT finished it. No distortion of lower symmetry was looked for, except any that an order of spins or orbitals brings, so the crystal may be unstable against one.", "The values with spin–orbit coupling rest on a further run, with no atom moved. All the others leave it out.", "The hull is built from a list of measured and predicted phases of these elements, in the same method. Most of those were relaxed by a learned potential and then loosely by DFT, which in a few left the potential's cell as it was.", "The states at the Fermi level are averaged over about 0.1 eV.", "A label such as Mg1 counts that element's sites, in the structure's order.", "The formation energy is relative to hcp Mg, α-Ga and grey Sn.", "Our list of phases has no other structure of this formula, so none was compared.", "r²SCAN puts grey tin, the reference for Sn, about 0.1 eV per atom too far below white tin, the metal (against the real difference in Mehl et al., arXiv:2010.07168). So a metal's formation energy can be about 0.1 eV too high for each Sn atom, as our fit to measured intermetallics also finds, with a wide scatter. That changes its energy above the hull only where elemental Sn is a competing phase."], "structure": {"cell": {"a": 5.368, "b": 8.242, "c": 8.081, "alpha": 113.22, "beta": 97.69, "gamma": 107.68}, "sites": [["Mg", "2i", 0.1173, 0.1353, 0.405], ["Mg", "2i", 0.1595, 0.6729, 0.9382], ["Mg", "2i", 0.299, 0.7893, 0.3681], ["Mg", "2i", 0.4308, 0.4192, 0.2754], ["Ga", "1a", 0, 0, 0], ["Ga", "2i", 0.4516, 0.9271, 0.7808], ["Sn", "1g", 0, 0.5, 0.5], ["Sn", "2i", 0.2775, 0.2745, 0.843]], "relaxed_in": "r²SCAN", "before_relaxation": {"source": "a calculated one from the Alexandria database", "space_group": "P-1", "cell": {"a": 5.358, "b": 8.242, "c": 8.296, "alpha": 112.66, "beta": 97.16, "gamma": 108.33}, "sites": [["Mg", "2i", 0.1188, 0.1366, 0.4097], ["Mg", "2i", 0.1651, 0.6724, 0.939], ["Mg", "2i", 0.301, 0.7913, 0.3662], ["Mg", "2i", 0.4288, 0.4215, 0.2769], ["Ga", "1a", 0, 0, 0], ["Ga", "2i", 0.4463, 0.9194, 0.7728], ["Sn", "1g", 0, 0.5, 0.5], ["Sn", "2i", 0.2715, 0.2759, 0.8425]]}}, "values": {"formation_energy_eV_per_atom": -0.063, "energy_above_hull_meV_per_atom": 161, "cohesive_energy_eV_per_atom": 2.35, "band_gap_eV": 0.0, "states_at_fermi_level_per_eV_per_atom": 0.37, "unenhanced_sommerfeld_coefficient_mJ_per_K2_per_mol_of_atoms": 0.87, "density_g_per_cm3": 4.21, "volume_Å3_per_atom": 21.4, "magnetic_order": "none", "formation_energy_with_spin_orbit_eV_per_atom": -0.063, "band_gap_with_spin_orbit_eV": 0.0, "states_at_fermi_level_with_spin_orbit_per_eV_per_atom": 0.37, "dimensions_of_bonding": 3, "is_polar": false, "nearest_neighbours_Å": {"Mg–Ga": 2.91, "Mg–Sn": 3.02}, "neighbours": {"Mg1": "3 Ga (1 at 2.91, 1 at 2.99 and 1 at 3.01 Å), 3 Sn (1 at 3.02, 1 at 3.08 and 1 at 3.16 Å) and 6 Mg at 3.07 to 3.39 Å [cuboctahedron]", "Mg2": "3 Ga (1 at 2.95, 1 at 3.01 and 1 at 3.02 Å), 5 Mg at 3.06 to 3.45 Å and 4 Sn at 3.10 to 3.34 Å [cuboctahedron]", "Mg3": "2 Ga at 2.97 and 3.07 Å, 3 Sn (1 at 3.07, 1 at 3.09 and 1 at 3.11 Å) and 7 Mg at 3.11 to 3.45 Å [cuboctahedron]", "Mg4": "2 Ga at 2.98 and 3.15 Å, 6 Mg at 3.06 to 3.39 Å and 4 Sn (1 at 3.07, 2 at 3.11 and 1 at 3.19 Å) [cuboctahedron]", "Ga1": "6 Mg (2 at 2.91, 2 at 2.95 and 2 at 3.15 Å), 4 Ga (2 at 2.98 and 2 at 3.25 Å) and 2 Sn at 3.11 Å [cuboctahedron]", "Ga2": "7 Mg at 2.97 to 3.07 Å, 3 Ga (1 at 2.98, 1 at 3.17 and 1 at 3.25 Å) and 2 Sn at 3.15 and 3.24 Å [cuboctahedron]", "Sn1": "10 Mg at 3.07 to 3.19 Å and 2 Ga at 3.24 Å [cuboctahedron]", "Sn2": "9 Mg at 3.02 to 3.34 Å, 2 Ga at 3.11 and 3.15 Å and 1 Sn at 3.39 Å [cuboctahedron]"}, "lowest_mixture_of_other_formulas": [{"formula": "Mg2Sn", "space_group": "Fm-3m", "share_of_atoms": 0.643, "formation_energy_eV_per_atom": -0.26, "structure_is_from": "the Materials Project"}, {"formula": "MgGa2", "space_group": "P6_3/mmc", "share_of_atoms": 0.214, "formation_energy_eV_per_atom": -0.149, "structure_is_from": "the Materials Project"}, {"formula": "MgGa", "space_group": "Cmcm", "share_of_atoms": 0.143, "formation_energy_eV_per_atom": -0.173, "structure_is_by_analogy": true}], "energy_above_that_mixture_meV_per_atom": 161}, "notes_on_the_results": {"notes": ["No moments survive from a start with parallel spins."]}, "run_times": {"relaxation_and_ground_state": ["The learned potential PET-MAD, first guess at the structure, which DFT may not use (14 atoms): 9 s on 4 vCPUs (AMD EPYC).", "r²SCAN single point, 4 runs (14 atoms): from 7 s (45 k-points, spin-polarised) to 31 s (324 k-points) on 16 vCPUs, summing to 75 s.", "r²SCAN relaxation, 2 runs (14 atoms, 7 steps): 17 s (160 k-points) and 75 s (324 k-points) on 16 vCPUs.", "r²SCAN single point with band energies (14 atoms, 200 k-points, bands at 388 k-points): 15 s on 16 vCPUs (AMD EPYC).", "r²SCAN single point with density of states (14 atoms, 96 k-points, 768-point k-mesh for the density of states): 11 s on 16 vCPUs (AMD EPYC).", "r²SCAN+SOC single point with density of states (14 atoms, 96 k-points, 768-point k-mesh for the density of states): 57 s on 16 vCPUs (AMD EPYC).", "Together these used 67 vCPU-minutes."]}}